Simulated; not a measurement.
{"formula": "LaVF5", "space_group": "C2/c", "property": "orbital make-up of the electronic states", "method": {"name": "r²SCAN+U (U = 1 eV on V), with Löwdin's projections of the states", "program": "our DFT code", "known_error": "In our tests on eleven compounds of Cr to Ni, VASP's U, which acts on other orbitals than our DFT code's, gave the d states 1 to 9 points more of the valence edge, in one made the lowest empty state another band's, and moved the d states' centre up by up to 0.4 eV and the anion's p down by up to 0.6 in the five where those were compared, while another choice of orbitals often changes a share by 10 to 60% of itself."}, "notes": ["Our DFT code projects the states on free atoms' orbitals, made orthogonal by Löwdin's method, and our own script averages over energy, so counts and shares are approximate.", "A shell's centre is the mean energy of the middle 80% of its filled states, over all its element's atoms, and its marks are the means around their 10% and 90% points. Its count includes its share of the bonds, so a formally empty shell has one too.", "What a shell has below the lowest energy that is counted, as in the 2s bands of N, O and F, is left out, so its count can be short.", "Energies are from the valence-band top, and states are counted down to −12 eV. A shell may have gaps between its marks, so its centre is a mean and needn't be a level. Weight in a distant band can pull a mark far out, and the centre too.", "The U lowers the filled states of the shell that it acts on and raises the empty ones, so these figures depend on its size.", "The shares of the highest filled and the lowest empty state are means over any states that are degenerate with them. Those within 0.3 eV can differ, since a flatter band nearby can outweigh that state.", "The rest of the states lies in shells that aren't named, such as most elements' outer s, or in no orbital, as between the atoms. Most metals' empty p shells aren't projected on, so their neighbours' counts and shares take in part of that weight.", "The d shell of La is wide enough to take in part of the neighbours' states, so its weight in the filled states can be too high.", "The f shell of La is empty in the free atom, so its count is mixed in from other states, and its weight in the filled states depends much on the projection.", "r²SCAN puts the empty f levels of La too low, so their share of the lowest empty states can be too high.", "The remaining notes are on the crystal's structure and ground state.", "In our tests on five chlorides and bromides, the gap in r²SCAN with a U was up to 1.5 eV too narrow. We have tested no fluoride, whose gap may be several eV too narrow.", "r²SCAN+U can choose the wrong magnetic order, or give one to a crystal that really has none."], "caution": "The crystal's structure or ground state is in some doubt; see the notes after the results.", "structure": {"cell": {"a": 9.493, "b": 6.835, "c": 8.022, "beta": 115}, "sites": [["La", "4e", 0, 0.4455, 0.25], ["V", "4a", 0, 0, 0], ["F", "4e", 0, 0.091, 0.25], ["F", "8f", 0.0086, 0.3053, 0.969], ["F", "8f", 0.2371, 0.0226, 0.6209]], "relaxed_in": "r²SCAN+U (U = 1 eV on V)", "starting_structure": "a calculated one from the Alexandria database"}, "values": {"filled_shells": {"La 5d": {"electrons_per_atom": 0.9, "centre_eV": -7.04, "lower_mark_eV": -8.0, "upper_mark_eV": -5.8}, "La 4f": {"electrons_per_atom": 0.2, "centre_eV": -6.26, "lower_mark_eV": -7.2, "upper_mark_eV": -4.2}, "V 3d": {"electrons_per_atom": 3.4, "centre_eV": -0.96, "lower_mark_eV": -6.8, "upper_mark_eV": -0.1}, "F 2p": {"electrons_per_atom": 5.6, "centre_eV": -6.45, "lower_mark_eV": -7.6, "upper_mark_eV": -5.6}}, "shares_within_0.3_eV_of_the_valence_band_top_percent": {"V 3d": 91, "F 2p": 7, "La 5d": 1}, "shares_within_0.3_eV_of_the_conduction_band_bottom_percent": {"La 4f": 97, "La 5d": 1, "F 2p": 1}, "shares_of_the_highest_filled_state_percent": {"V 3d": 88, "F 2p": 10, "La 4f": 1, "the rest": 1}, "shares_of_the_lowest_empty_state_percent": {"La 4f": 99, "F 2p": 1}, "other_spins_edge_below_the_valence_band_top_eV": 5.33, "other_spins_edge_above_the_conduction_band_bottom_eV": 0.0, "top_and_bottom_have_opposite_spins": false}, "ground_state": {"method": "r²SCAN+U", "program": "our DFT code", "energy_above_hull_meV_per_atom": 103, "magnetic_order": "ferromagnetic", "kind_of_order_is_decided_in_this_method": false}, "notes_on_the_results": {"notes": ["The remaining notes are on the crystal's structure and ground state.", "The magnetic order is undecided, since the lowest states are too close to rank with confidence."]}, "run_times": {"this_property": ["Our DFT code, r²SCAN+U single point with density of states (14 atoms, 100 k-points, 968-point k-mesh for the density of states, spin-polarised): 63 s on 16 vCPUs (AMD EPYC)."]}}